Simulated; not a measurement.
{"material": "amorphous SiO₂/largely crystalline HfO₂ with an oxide layer of 75% Zr and 25% Sr", "family": "dipole layers between amorphous silica and largely crystalline hafnia", "design": {"dopant": "Sr", "codopant": "Zr", "share": 75}, "added_cations_1e14_per_cm2": {"Sr": 1.81, "Zr": 5.44}, "method": "Learned potentials made this structure. NEP89 quenched the two films, and PET-MAD relaxed them, and then, with every mass set to 25 u, melted the middle of the stack at 5000 K, held it at 3200 K for 4.5 ps, cooled it to 1400 K in 9 ps and then to 100 K, and relaxed it. r²SCAN at 500 eV (PAW, Γ point, dipole correction) then relaxed it for up to 12 steps, towards 0.12 eV/Å. Atoms tagged 0 stayed where the potentials put them, and those tagged 2 moved as one body. The undoped stacks' and crystalline oxides' values were calculated beforehand in the DFT code, with the same PAW files. A threshold shift is the vacuum step of a blank, which is the same stack with a layer of HfO₂, less this stack's.", "check_against_measurements": "This method missed its check: for six elements, differences between mean shifts were 0.32 V off, where 0.25 was allowed and predicting no change gives 0.44. That supports a large change's direction, and not its size. The other quantities are unchecked. Measured with Sr alone, in other stacks: the most negative of five caps of unknown dose (Kirsch et al., Applied Physics Letters, 2008), whose shifts were 0.25 to 0.6 V in size (Sivasubramani et al., VLSI Symposium 2007). No measured shift was compared for Zr.", "limits": "There is no silicon channel, gate metal or fixed charge, and the layer was put at the interface by hand. The potentials have no explicit long-range electrostatics. PET-MAD's energies favour large dipoles more than r²SCAN's do, so it probably exaggerates differences between layers. The slab's free faces can set its gap. The melt's height is fixed by an assumed volume for each oxide, which the added thickness mostly repeats.", "note": "This is one small glass. Its step scatters from glass to glass by 0.6 to 1.2 V, depending on the layer, so only the mean of many is a prediction. A state's shares are as the DFT code divides it among the atoms, and another division would give other shares.", "zero_of_the_shifts": "The blank only adds HfO₂ to HfO₂, which should shift nothing, yet its vacuum step lies 0.26 ± 0.05 V from that of the stack with no layer, for an unknown cause. So the zero of these shifts is unsure by about that much, and those from the blank were mostly more negative than the measured ones.", "threshold_shift_of_all_cells_V": {"mean": -0.429, "standard_error": 0.064, "cells": 127, "mean_from_the_stack_with_no_layer": -0.161}, "r2SCAN": {"vacuum_step_hafnia_less_silica_eV": -0.523, "slab_gap_eV": 3.774, "highest_filled_state_shares": {"O": 0.95, "Si": 0.0, "Hf": 0.05, "Zr": 0.0, "Sr": 0.0}, "lowest_empty_state_shares": {"O": 0.37, "Si": 0.0, "Hf": 0.21, "Zr": 0.41, "Sr": 0.01}, "threshold_shift_V": -1.157, "largest_force_left_eV_per_angstrom": 0.054, "dopants": {"Sr": {"effective_coordination_number": 5.57, "oxygen_bond_angstrom": 2.557, "share_of_its_oxygens_on_Si": 0.42, "share_of_its_oxygens_on_Hf": 0.5}, "Zr": {"effective_coordination_number": 5.3, "oxygen_bond_angstrom": 2.071, "share_of_its_oxygens_on_Si": 0.31, "share_of_its_oxygens_on_Hf": 0.62}}, "Si_O_Si_bridges": 41, "oxygens_on_one_Si": 14, "O_O_bonds": 0}, "structure_from_the_learned_potentials": {"cell_angstrom": [10.5, 10.5, 29.0], "elements": "O O Si O O Si O Si Si O O O Si O O O O O O O O O O Si O O O O O Si Si O Si Si O O O O Si O O O O Si Si O Si Si Si O O Si Si O Si O O O Si O O O Si O Si O O Si O O O Si O O Hf O O O Hf O Hf O O O O O O Hf O O Hf O O O O O Hf O Hf O Hf O Hf O Hf Hf O Hf Hf Hf O Hf O O Hf O O Hf O Hf O Hf O O O O O O O O Hf Hf O Hf O O O O Hf O Hf O O O O O O Zr Sr Zr O Zr O O O Zr Zr O O Zr Sr O O O O O", "tags": "1011100100000111101111000110011001011110001000101000001011010010000110101212212112111221121111211222112222122221212121221122122111121112222112121111111111111111111111", "positions_angstrom": [[6.796, 7.204, 11.26], [4.267, 9.809, 8.739], [9.152, 2.742, 14.887], [8.942, 3.985, 11.202], [9.906, 3.241, 13.523], [1.011, 0.326, 6.692], [6.202, 9.382, 6.819], [6.926, 0.3, 12.014], [4.406, 6.244, 7.16], [1.91, 1.123, 5.59], [3.037, 5.492, 7.551], [6.726, 3.792, 5.131], [10.164, 8.204, 6.579], [0.91, 6.214, 10.009], [7.398, 10.5, 13.612], [9.738, 3.587, 16.124], [5.246, 2.288, 18.285], [7.624, 4.59, 7.549], [2.601, 8.158, 9.731], [5.327, 0.491, 12.014], [1.033, 4.179, 11.707], [2.571, 0.051, 10.654], [8.337, 10.475, 7.809], [10.288, 6.881, 9.12], [7.386, 8.302, 8.858], [1.965, 3.891, 9.305], [7.657, 9.658, 11.103], [5.408, 3.419, 7.413], [9.9, 5.67, 8.115], [2.924, 7.348, 11.124], [5.664, 7.091, 12.434], [10.489, 1.35, 7.397], [3.357, 1.663, 6.117], [1.756, 4.943, 10.494], [8.288, 2.269, 6.477], [10.044, 5.893, 13.001], [0.768, 4.805, 17.974], [2.858, 0.849, 16.16], [7.784, 8.156, 10.415], [9.252, 4.658, 5.627], [2.946, 2.609, 7.398], [0.332, 9.541, 5.966], [3.135, 5.712, 10.908], [2.288, 4.052, 7.726], [7.985, 3.82, 6.159], [8.599, 2.178, 9.113], [7.997, 2.924, 10.416], [4.647, 9.438, 7.198], [2.734, 9.74, 9.271], [0.233, 6.815, 5.944], [1.908, 10.267, 7.916], [6.268, 4.406, 8.402], [8.918, 1.454, 7.716], [4.84, 5.424, 5.795], [10.059, 4.393, 12.395], [10.433, 8.205, 8.193], [1.746, 7.608, 12.19], [6.622, 3.751, 9.877], [7.622, 9.087, 7.472], [9.23, 7.404, 10.294], [4.16, 0.255, 6.345], [5.475, 5.844, 8.369], [8.789, 10.153, 14.527], [4.175, 7.852, 6.951], [10.364, 5.351, 6.582], [8.543, 8.26, 6.42], [1.026, 4.237, 6.725], [9.73, 0.656, 18.984], [2.759, 4.438, 19.894], [4.233, 2.712, 5.201], [7.455, 1.815, 11.509], [5.255, 3.833, 5.816], [0.26, 7.719, 20.289], [6.703, 0.746, 23.809], [6.769, 2.55, 19.667], [6.706, 4.246, 23.819], [1.452, 0.744, 23.809], [8.152, 0.667, 19.366], [2.748, 9.486, 23.44], [5.174, 9.656, 18.482], [7.153, 6.199, 19.6], [9.473, 2.494, 22.05], [2.827, 7.683, 19.82], [7.996, 4.294, 19.771], [2.853, 2.768, 17.984], [9.145, 7.746, 23.861], [6.751, 5.992, 21.857], [4.287, 4.303, 18.455], [5.733, 0.593, 16.233], [6.748, 9.496, 21.852], [4.302, 7.777, 18.437], [5.725, 0.842, 20.31], [5.671, 7.807, 20.216], [8.669, 6.032, 18.012], [6.752, 2.502, 21.855], [2.186, 7.352, 15.099], [1.431, 6.024, 19.649], [1.5, 5.99, 21.857], [2.75, 2.49, 23.443], [6.704, 7.747, 23.81], [6.693, 9.608, 19.786], [5.482, 4.12, 20.127], [7.999, 9.492, 23.435], [4.22, 9.488, 22.05], [0.086, 0.744, 22.335], [8.0, 2.492, 23.439], [4.682, 2.881, 14.691], [8.0, 5.993, 23.442], [2.749, 5.988, 23.444], [0.085, 7.743, 22.336], [3.893, 7.74, 23.867], [9.422, 7.868, 17.447], [3.898, 4.238, 23.869], [10.19, 7.017, 15.702], [5.334, 7.74, 22.339], [5.589, 6.135, 18.409], [4.222, 5.99, 22.056], [1.462, 9.249, 19.541], [1.452, 7.74, 23.812], [0.089, 4.243, 22.34], [3.113, 6.054, 17.646], [3.816, 0.782, 18.004], [9.144, 0.74, 23.86], [9.471, 9.494, 22.044], [8.144, 9.296, 15.804], [3.892, 0.735, 23.862], [1.502, 2.5, 21.856], [2.745, 9.278, 17.741], [0.211, 4.247, 20.219], [2.549, 0.708, 19.538], [6.038, 9.34, 15.238], [5.339, 4.242, 22.343], [4.348, 9.852, 14.255], [1.616, 2.719, 19.642], [0.189, 0.472, 20.278], [4.225, 2.493, 22.056], [1.498, 9.491, 21.853], [9.148, 4.241, 23.863], [5.334, 0.74, 22.337], [0.792, 7.376, 17.974], [1.368, 5.906, 16.418], [1.455, 4.243, 23.818], [10.214, 9.808, 18.157], [9.472, 5.993, 22.053], [6.109, 7.839, 13.814], [7.678, 2.798, 17.74], [1.851, 9.717, 13.89], [3.258, 0.003, 12.57], [5.159, 3.214, 12.331], [2.887, 9.269, 15.55], [7.545, 2.907, 14.763], [2.826, 2.55, 14.984], [2.856, 1.866, 13.086], [5.314, 5.571, 12.81], [10.336, 2.113, 18.511], [9.337, 4.023, 18.157], [0.465, 7.609, 13.711], [9.697, 9.146, 13.677], [5.265, 4.279, 16.694], [6.219, 2.573, 16.253], [4.528, 5.884, 15.128], [2.251, 4.464, 15.28], [9.437, 1.084, 14.961], [4.737, 8.189, 16.289], [4.308, 7.904, 11.825], [7.93, 8.171, 18.96]]}, "structure_after_r2SCAN": {"cell_angstrom": [10.5, 10.5, 29.0], "elements": "O O Si O O Si O Si Si O O O Si O O O O O O O O O O Si O O O O O Si Si O Si Si O O O O Si O O O O Si Si O Si Si Si O O Si Si O Si O O O Si O O O Si O Si O O Si O O O Si O O Hf O O O Hf O Hf O O O O O O Hf O O Hf O O O O O Hf O Hf O Hf O Hf O Hf Hf O Hf Hf Hf O Hf O O Hf O O Hf O Hf O Hf O O O O O O O O Hf Hf O Hf O O O O Hf O Hf O O O O O O Zr Sr Zr O Zr O O O Zr Zr O O Zr Sr O O O O O", "tags": "1011100100000111101111000110011001011110001000101000001011010010000110101212212112111221121111211222112222122221212121221122122111121112222112121111111111111111111111", "positions_angstrom": [[6.898, 7.15, 11.209], [4.267, 9.809, 8.739], [9.074, 2.767, 14.676], [8.958, 4.028, 11.094], [9.91, 3.21, 13.353], [1.011, 0.326, 6.692], [6.202, 9.382, 6.819], [6.854, 0.334, 11.908], [4.406, 6.244, 7.16], [1.91, 1.123, 5.59], [3.037, 5.492, 7.551], [6.726, 3.792, 5.131], [10.164, 8.204, 6.579], [0.916, 6.197, 9.981], [7.292, 10.519, 13.496], [9.643, 3.678, 15.869], [5.136, 2.375, 17.937], [7.624, 4.59, 7.549], [2.633, 8.101, 9.602], [5.262, 0.539, 11.856], [1.066, 4.158, 11.661], [2.473, 0.006, 10.577], [8.337, 10.475, 7.809], [10.288, 6.881, 9.12], [7.386, 8.302, 8.858], [1.959, 3.86, 9.287], [7.616, 9.684, 11.039], [5.408, 3.419, 7.413], [9.9, 5.67, 8.115], [2.985, 7.326, 11.007], [5.709, 7.054, 12.307], [10.489, 1.35, 7.397], [3.357, 1.663, 6.117], [1.769, 4.933, 10.458], [8.288, 2.269, 6.477], [10.057, 5.917, 12.838], [0.71, 4.806, 17.674], [2.82, 0.837, 15.92], [7.817, 8.179, 10.4], [9.252, 4.658, 5.627], [2.946, 2.609, 7.398], [0.332, 9.541, 5.966], [3.164, 5.683, 10.82], [2.288, 4.052, 7.726], [7.985, 3.82, 6.159], [8.599, 2.178, 9.113], [7.994, 2.942, 10.393], [4.647, 9.438, 7.198], [2.724, 9.696, 9.225], [0.233, 6.815, 5.944], [1.908, 10.267, 7.916], [6.268, 4.406, 8.402], [8.918, 1.454, 7.716], [4.84, 5.424, 5.795], [10.074, 4.407, 12.285], [10.433, 8.205, 8.193], [1.822, 7.652, 12.057], [6.611, 3.753, 9.863], [7.622, 9.087, 7.472], [9.286, 7.47, 10.298], [4.16, 0.255, 6.345], [5.475, 5.844, 8.369], [8.712, 10.183, 14.355], [4.175, 7.852, 6.951], [10.364, 5.351, 6.582], [8.543, 8.26, 6.42], [1.026, 4.237, 6.725], [9.618, 0.708, 18.612], [2.651, 4.477, 19.554], [4.233, 2.712, 5.201], [7.443, 1.838, 11.465], [5.255, 3.833, 5.816], [0.109, 7.79, 19.915], [6.567, 0.812, 23.442], [6.646, 2.622, 19.329], [6.57, 4.311, 23.452], [1.316, 0.809, 23.443], [8.038, 0.717, 18.998], [2.611, 9.552, 23.074], [5.087, 9.693, 18.134], [7.047, 6.265, 19.272], [9.337, 2.559, 21.683], [2.699, 7.731, 19.543], [7.867, 4.365, 19.468], [2.748, 2.845, 17.549], [9.008, 7.811, 23.495], [6.615, 6.058, 21.49], [4.182, 4.38, 18.101], [5.716, 0.639, 15.956], [6.612, 9.561, 21.485], [4.187, 7.817, 18.175], [5.576, 0.904, 19.926], [5.557, 7.876, 19.869], [8.587, 6.094, 17.712], [6.616, 2.568, 21.488], [2.101, 7.372, 14.854], [1.335, 6.089, 19.307], [1.364, 6.055, 21.49], [2.614, 2.555, 23.076], [6.568, 7.812, 23.444], [6.598, 9.681, 19.435], [5.356, 4.184, 19.776], [7.863, 9.558, 23.069], [4.084, 9.554, 21.683], [-0.05, 0.809, 21.969], [7.864, 2.557, 23.073], [4.567, 2.871, 14.506], [7.864, 6.058, 23.076], [2.612, 6.053, 23.078], [-0.051, 7.808, 21.97], [3.757, 7.805, 23.5], [9.313, 7.937, 17.136], [3.762, 4.304, 23.502], [10.089, 7.086, 15.388], [5.198, 7.806, 21.973], [5.488, 6.195, 18.086], [4.086, 6.056, 21.69], [1.33, 9.307, 19.236], [1.315, 7.805, 23.446], [-0.047, 4.309, 21.973], [3.0, 6.105, 17.363], [3.754, 0.836, 17.758], [9.008, 0.806, 23.494], [9.335, 9.559, 21.677], [8.099, 9.29, 15.621], [3.756, 0.8, 23.496], [1.366, 2.565, 21.489], [2.638, 9.33, 17.511], [0.068, 4.305, 19.862], [2.434, 0.842, 19.224], [5.954, 9.36, 15.064], [5.203, 4.308, 21.977], [4.264, 9.816, 14.054], [1.506, 2.816, 19.243], [0.051, 0.496, 19.915], [4.088, 2.558, 21.689], [1.362, 9.556, 21.486], [9.012, 4.306, 23.496], [5.198, 0.806, 21.97], [0.701, 7.41, 17.635], [1.227, 5.935, 16.119], [1.319, 4.308, 23.451], [10.113, 9.865, 17.789], [9.336, 6.058, 21.686], [6.091, 7.828, 13.683], [7.593, 2.863, 17.449], [1.722, 9.752, 13.738], [3.149, 0.059, 12.467], [5.109, 3.218, 12.194], [2.79, 9.268, 15.37], [7.479, 2.946, 14.465], [2.71, 2.603, 14.852], [2.733, 1.9, 12.949], [5.334, 5.542, 12.67], [10.227, 2.159, 18.156], [9.235, 4.1, 17.89], [0.411, 7.7, 13.489], [9.606, 9.223, 13.442], [5.234, 4.375, 16.381], [6.145, 2.639, 15.957], [4.403, 5.964, 14.885], [2.171, 4.527, 15.011], [9.339, 1.112, 14.817], [4.611, 8.207, 16.062], [4.399, 7.853, 11.629], [7.808, 8.234, 18.617]]}, "run_times": ["melt and quench of 2 cells with the learned potential PET-MAD, 64 runs (166 atoms): 2,000 to 5,212 s each on 4 vCPUs (AMD EPYC, Intel Xeon).", "r²SCAN relaxation, 128 runs (166 atoms): 101 to 847 s each on 16 vCPUs (AMD EPYC, Intel Xeon).", "HSE06 single point, 4 runs (166 atoms): 490 to 643 s each on 16 vCPUs (AMD EPYC)."]}